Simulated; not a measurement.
{"formula": "La6Bi3AsTe2", "space_group": "C2/m", "property": "Bader charges", "method": {"name": "r²SCAN+rVV10, with Bader's analysis of the density", "program": "our DFT code", "known_error": "In our tests on over 100 crystals, our DFT code's and VASP's mean charges of an element differed by 0.01 e in the median, and by about 0.3 e at most, in perchlorates, where our DFT code's match a calculation with all the electrons."}, "notes": ["A Bader charge is not an oxidation state: in a salt it's usually smaller, and in an alloy it also counts how the atoms share the space.", "Our own script averages the atoms' charges, and gives any maximum of the density on a bond between two like atoms of a non-metal or metalloid to those atoms.", "Electrons between the atoms, as in an electride, count as an atom's unless the density has a maximum there.", "The values leave out spin–orbit coupling."], "structure": {"cell": {"a": 19.991, "b": 4.592, "c": 9.192, "beta": 102.97}, "sites": [["La", "4i", 0.159, 0, 0.5777], ["La", "4i", 0.165, 0, 0.0857], ["La", "4i", 0.4982, 0, 0.7331], ["Bi", "2a", 0, 0, 0], ["Bi", "4i", 0.3299, 0, 0.665], ["As", "2c", 0, 0, 0.5], ["Te", "4i", 0.3338, 0, 0.166]], "relaxed_in": "r²SCAN+rVV10", "starting_structure": "a calculated one from the Alexandria database"}, "values": {"mean_charges_e": {"La": 1.56, "Bi": -1.59, "As": -1.8, "Te": -1.39}, "mean_basin_volumes_Å3": {"La": 24.7, "Bi": 45.9, "As": 38.6, "Te": 43.3}}, "ground_state": {"method": "r²SCAN+rVV10", "program": "our DFT code", "energy_above_hull_meV_per_atom": 25, "magnetic_order": "none"}, "run_times": {"this_property": ["Our DFT code, r²SCAN+rVV10 single point with Bader charges (12 atoms, 240 k-points): 31 s on 16 vCPUs (AMD EPYC)."]}}